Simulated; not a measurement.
{"formula": "Sc4Ru2PdSn", "space_group": "R-3m", "property": "Bader charges", "method": {"name": "r²SCAN, with Bader's analysis of the density", "program": "our DFT code", "known_error": "In our tests on over 100 crystals, our DFT code's and VASP's mean charges of an element differed by 0.01 e in the median, and by about 0.3 e at most, in perchlorates, where our DFT code's match a calculation with all the electrons."}, "notes": ["Sites are numbered by element in the order of the structure's list, and are given only where an element's atoms differ by 0.05 e or more.", "A Bader charge is not an oxidation state: in a salt it's usually smaller, and in an alloy it also counts how the atoms share the space.", "Our own script averages the atoms' charges, and gives any maximum of the density on a bond between two like atoms of a non-metal or metalloid to those atoms.", "Electrons between the atoms, as in an electride, count as an atom's unless the density has a maximum there.", "The values leave out spin–orbit coupling."], "values": {"mean_charges_e": {"Sc": 1.52, "Ru": -1.69, "Pd": -1.54, "Sn": -1.14}, "charges_of_unlike_sites_e": {"Sc1": 1.49, "Sc2": 1.55}, "mean_basin_volumes_Å3": {"Sc": 10.7, "Ru": 25.7, "Pd": 23.5, "Sn": 26.4}}, "structure": {"cell": {"a": 4.66, "c": 22.977}, "sites": [["Sc", "6c", 0, 0, 0.1191], ["Sc", "6c", 0, 0, 0.3707], ["Ru", "6c", 0, 0, 0.249], ["Pd", "3a", 0, 0, 0], ["Sn", "3b", 0, 0, 0.5]], "relaxed_in": "r²SCAN", "starting_structure": "a calculated one from the Alexandria database"}, "ground_state": {"method": "r²SCAN", "program": "our DFT code", "energy_above_hull_meV_per_atom": 86, "magnetic_order": "none"}, "run_times": {"this_property": ["Our DFT code, r²SCAN single point with Bader charges (8 atoms, 784 k-points): 36 s on 4 vCPUs (Intel Xeon)."]}}